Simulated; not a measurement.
{"formula": "Cs4Ge(P2Se6)2", "space_group": "Pca2_1", "property": "relaxed structure and ground state", "method": {"name": "r²SCAN+D4", "program": "dft", "in_general": "The crystal is relaxed with density functional theory in a plane-wave PAW code, using r²SCAN+D4, with spin. That is r²SCAN, a meta-GGA functional, with the D4 correction for dispersion forces. DFT starts from a learned potential's guess (PET-MAD or PET-OMat) where that lies near the starting structure, and from the starting structure too where the guess goes far. A few collinear magnetic orders are tried wherever a moment survives, and the relaxation keeps the starting symmetry unless such an order lowers it. All this is at 0 K, for perfectly ordered crystals, without zero-point energy, spin–orbit coupling or a Hubbard U. D4 adds an attraction between pairs of atoms, whose strength goes by their elements, their numbers of neighbours and their estimated charges, and a term for triples. For many elements the pairs' strength can change abruptly with the number of neighbours, which put steps of up to 40 meV per atom in the energies of their measured crystals as we scaled the cells. Such steps turned up with Be, Na, Mg, K, Ca, Cr, Mn, Fe, Co, Ni, Rb, Sr, Tc, Ru, Pd, In, Sn, Cs, Ba, Eu, Re, Os, Tl and Pb, though seldom with some of them. Smaller ones, of up to about 7 meV per atom, also turned up with some of the other elements, most often Mo and W."}, "notes": ["The dispersion term of r²SCAN+D4 can change abruptly with an atom's number of neighbours. As we scaled measured crystals' cells, this put steps of up to 5 meV per atom in the energies of some with Cs. We didn't check this crystal or its elements' references for such a step. One could make its cell and energy wrong."], "structure": {"cell": {"a": 14.463, "b": 7.648, "c": 24.776}, "sites": [["Cs", "4a", 0.0359, 0.2305, 0], ["Cs", "4a", 0.124, 0.2763, 0.3929], ["Cs", "4a", 0.1728, 0.6867, 0.1251], ["Cs", "4a", 0.1787, 0.7136, 0.766], ["Ge", "4a", 0.0774, 0.167, 0.6918], ["P", "4a", 0.0464, 0.7302, 0.3031], ["P", "4a", 0.0984, 0.222, 0.8368], ["P", "4a", 0.1066, 0.3361, 0.5574], ["P", "4a", 0.2059, 0.1144, 0.5771], ["Se", "4a", 0.0149, 0.754, 0.0169], ["Se", "4a", 0.0541, 0.9455, 0.2378], ["Se", "4a", 0.0582, 0.4836, 0.262], ["Se", "4a", 0.0685, 0.4362, 0.6431], ["Se", "4a", 0.1058, 0.9412, 0.6285], ["Se", "4a", 0.103, 0.9761, 0.8771], ["Se", "4a", 0.1336, 0.4505, 0.8821], ["Se", "4a", 0.1406, 0.7868, 0.3665], ["Se", "4a", 0.1845, 0.2001, 0.129], ["Se", "4a", 0.1851, 0.5362, 0.5189], ["Se", "4a", 0.1913, 0.218, 0.7593], ["Se", "4a", 0.2375, 0.987, 0.5035]], "relaxed_in": "r²SCAN+D4", "starting_structure": "a measured one from the Crystallography Open Database", "before_relaxation": {"space_group": "Pca2_1", "cell": {"a": 14.327, "b": 7.62, "c": 24.63}, "sites": [["Cs", "4a", 0.0363, 0.2344, 0], ["Cs", "4a", 0.1244, 0.2697, 0.3919], ["Cs", "4a", 0.1746, 0.6824, 0.1248], ["Cs", "4a", 0.1786, 0.7171, 0.7658], ["Ge", "4a", 0.0769, 0.171, 0.6918], ["P", "4a", 0.0463, 0.7279, 0.3031], ["P", "4a", 0.0986, 0.227, 0.8364], ["P", "4a", 0.107, 0.3333, 0.557], ["P", "4a", 0.2048, 0.1121, 0.5775], ["Se", "4a", 0.016, 0.7567, 0.0166], ["Se", "4a", 0.0549, 0.942, 0.2383], ["Se", "4a", 0.0585, 0.4813, 0.2611], ["Se", "4a", 0.0685, 0.4373, 0.6419], ["Se", "4a", 0.1035, 0.9426, 0.6289], ["Se", "4a", 0.1048, 0.9812, 0.8769], ["Se", "4a", 0.1333, 0.4567, 0.8819], ["Se", "4a", 0.1405, 0.7816, 0.3674], ["Se", "4a", 0.1859, 0.1972, 0.1306], ["Se", "4a", 0.1874, 0.5293, 0.5173], ["Se", "4a", 0.1914, 0.2223, 0.7592], ["Se", "4a", 0.2369, 0.982, 0.5041]]}}, "values": {"volume_Å3_per_atom": 32.63, "density_g_per_cm3": 4.06, "formation_energy_eV_per_atom": -0.678, "band_gap_eV": 1.66, "least_direct_gap_eV": 1.66, "magnetic_order": "none"}, "measured": ["The calculation began from the structure of COD 4119043 (Morris et al., Journal of the American Chemical Society, 2012, doi:10.1021/ja309386e)."], "notes_on_the_results": {"notes": ["Relaxed Cs₄Ge(P₂Se₆)₂: space group Pca2_1, 84 atoms in the primitive cell, 32.63 Å³ per atom, 4.06 g/cm³", "Neighbours: Cs1 and Cs2 have 10 Se at 3.65 to 4.29 Å [2 more Se at 4.58 to 4.71 Å]. Cs3 has 10 Se at 3.53 to 4.23 Å, 1 Cs at 4.10 Å and 1 Ge at 4.13 Å [1 more Se at 4.93 Å]. Cs4 has 11 Se at 3.57 to 4.32 Å, 1 Cs at 4.10 Å and 1 Ge at 4.19 Å. Ge has 4 Se (1 at 2.37, 2 at 2.38 and 1 at 2.39 Å) [GeSe₄ tetrahedron, angles 101 to 121°]. P1, P2, P3 and P4 have 3 Se at 2.12 to 2.34 Å and 1 P at 2.27 to 2.28 Å. Se1, Se3, Se8 and Se12 have 1 P at 2.12 to 2.15 Å and 4 Cs at 3.56 to 4.29 Å. Se2 has 1 P at 2.31 Å, 1 Ge at 2.38 Å (P–Se–Ge 92°) and 3 Cs (1 at 3.83, 1 at 4.31 and 1 at 4.32 Å). Se4, Se5 and Se11 have 1 P at 2.32 to 2.34 Å, 1 Ge at 2.37 to 2.39 Å (P–Se–Ge 93 to 100°) and 3 Cs at 3.64 to 4.28 Å. Se6, Se9 and Se10 have 1 P at 2.13 to 2.14 Å and 3 Cs at 3.53 to 3.93 Å. Se7 has 1 P at 2.14 Å and 4 Cs (3 at 3.57 to 3.76 and 1 at 4.28 Å). The shortest Cs–P distance is 3.90 Å.", "Formation energy: −0.678 eV per atom, from bcc Cs (space group Im-3m), Ge (space group Fd-3m), black P (space group Cmce; measured enthalpies usually start from red P or else from white P, which lies higher) and trigonal Se (space group P3_121).", "Magnetism: no moments survive from a start with parallel spins.", "Band gap (r²SCAN+D4): 1.66 eV, direct, at Γ."]}, "run_times": {"this_calculation": ["The learned potential PET-MAD, first guess at the structure, which DFT may not use (84 atoms): 18 s on 4 vCPUs (Intel Xeon).", "r²SCAN+D4 single point, 2 runs (84 atoms): 2.4 min (16 k-points) and 3.7 min (6 k-points, spin-polarised) on 16 vCPUs.", "r²SCAN+D4 relaxation (84 atoms, 6 k-points, 7 steps): 2.2 min on 16 vCPUs (AMD EPYC).", "r²SCAN+D4 single point with band energies, 2 runs (84 atoms, 6 k-points): 4.8 min (bands at 21 k-points) and 8.0 min (bands at 48 k-points) on 16 vCPUs.", "Together these used 5.6 vCPU-hours."]}}